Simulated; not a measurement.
{"formula": "HfZrRh2Sb2", "space_group": "R3m", "property": "second-order optical susceptibility", "method": {"name": "r²SCAN perturbation theory to third order, for the electrons at low frequency with the ions held", "program": "The DFT code, with our own scripts for the figures over directions", "known_error": "In our tests on CdTe, ZnGeP₂, GaAs and ZnO, whose gaps in r²SCAN are under 1.5 eV, the largest entries were 1.2, 1.2, 1.35 and 3.2 times those measured with infrared light (ZnO's by Zu et al., arXiv:2304.14532), and a smaller entry was far rougher."}, "notes": ["The response has local fields but no excitons, and keeps r²SCAN's own gap, which is about 1.3 eV on its k-mesh, though a mesh can miss the band edges.", "d is half of χ⁽²⁾, in Voigt's notation with x along a and z along c. Symmetry, and Kleinman's at low frequency, gives the entries that aren't listed, and all change sign in the inverted crystal.", "A powder's d is Kurtz and Perry's root mean square over orientations, which ignores phase matching. The largest d is a size, without its sign.", "The values leave out spin–orbit coupling.", "The remaining notes are on the crystal's structure and ground state.", "The gap in r²SCAN is typically 20 to 30% too narrow, by our tests."], "values": {"powder_d_pm_per_V": 44.9, "largest_d_with_pump_and_harmonic_polarised_alike_pm_per_V": 62.1, "light_polarised_for_that_d": "along c", "d_pm_per_V": {"d33": -62.1, "d22": 43.3, "d31": 30.5}, "refractive_indices_for_light_polarised": {"across c": 3.854, "along c": 3.851}, "miller_ratio_pm_per_V": 0.017}, "structure": {"cell": {"a": 4.441, "c": 21.761}, "sites": [["Hf", "3a", 0, 0, 0], ["Zr", "3a", 0, 0, 0.4999], ["Rh", "3a", 0, 0, 0.1245], ["Rh", "3a", 0, 0, 0.6254], ["Sb", "3a", 0, 0, 0.2504], ["Sb", "3a", 0, 0, 0.7496]], "relaxed_in": "r²SCAN", "starting_structure": "a calculated one from the Alexandria database"}, "ground_state": {"method": "r²SCAN", "program": "dft", "energy_above_hull_meV_per_atom": 0, "magnetic_order": "none"}, "notes_on_the_results": {"notes": ["Miller's ratio is the powder's d over the cube of the mean linear susceptibility. The run bounds its own numerical error at 0.02 pm/V in an entry of d."]}, "run_times": {"this_property": ["r²SCAN DFPT Raman tensors and χ⁽²⁾ with their ground state (6 atoms, 5×5×5 k-mesh, 9×9×9 k-mesh for the density and further k-points of its own for the field's response): 2.4 min on 16 vCPUs (AMD EPYC)."]}}